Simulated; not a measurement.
{"formula": "FeIr3Al4", "space_group": "P4/mmm", "property": "electric field gradients and quadrupole couplings", "method": {"name": "r²SCAN", "program": "dft", "known_error": "In our tests on 74 crystals, 83 quadrupole couplings of various elements lay typically 10% from the measured ones, and within 25% four times in five, though small ones can be far off."}, "notes": ["Spin–orbit coupling is left out, which can move the gradients at and beside Ir. In our tests it moved some heavy elements' by next to nothing, and Bi's in Bi₂Se₃ by over half.", "The remaining notes are on the crystal's structure and ground state.", "r²SCAN puts the magnetic metals Cr, Fe and Co too low in energy beside many of their compounds, so one that has been made can seem unstable, most of all where that element is among its competing phases."], "caution": "Some of these results are doubtful; see the notes after them.", "values": {"sites": null}, "structure": {"cell": {"a": 2.953, "c": 11.839}, "sites": [["Fe", "1a", 0, 0, 0], ["Ir", "1b", 0, 0, 0.5], ["Ir", "2g", 0, 0, 0.2446], ["Al", "2h", 0.5, 0.5, 0.112], ["Al", "2h", 0.5, 0.5, 0.3709]], "relaxed_in": "r²SCAN", "starting_structure": "a calculated one from the Alexandria database"}, "ground_state": {"method": "r²SCAN", "program": "dft", "energy_above_hull_meV_per_atom": 26, "magnetic_order": "none"}, "notes_on_the_results": {"notes": ["The gradients are for atoms at rest. Vzz is the tensor's principal value of largest size, in 10²¹ V/m², and η its asymmetry. C_Q is the size of eQVzz/h, for ¹⁹¹Ir, which has spin 3/2 and Q = +816 mb (Stone, IAEA, INDC(NDS)-0833, 2021). A site's number counts its element's sites in the structure's order. None is given as a value, since a gradient at Ir didn't settle.", "At Ir1, Vzz = +3.79 along c and η = 0, so ¹⁹¹Ir has C_Q = 74.8 MHz and its NQR line at 37.4 MHz.", "The gradient at Ir2 didn't settle, since its Vzz of about −0.10 changes by 0.08 on a coarser mesh of k-points.", "By Löwdin's projections, Ir1's d orbitals hold 8.19 electrons, and dxy + dx²−y² − (dxz + dyz)/2 − dz² is −0.01, with z along the axis of Vzz. These counts move charge from anions to cations, so they compare only between sites with like neighbours, and to about 0.03 electron. A positive imbalance makes Vzz more positive, but uneven p orbitals, which aren't counted, often outweigh it.", "Vzz at other sites: Fe +2.13, Al1 −0.17, Al2 +0.09.", "At another element's site that isn't called unsure, a coarser mesh of k-points may change the gradient by up to a quarter, or by 0.04 × 10²¹ V/m² where it is small.", "The remaining notes are on the crystal's structure and ground state.", "Another structure of this formula, one built by analogy with a form of RhIr₃Al₄, in space group I4/mmm, lies 18 meV per atom below the crystal."]}, "run_times": {"this_property": ["r²SCAN single point with electric field gradients (8 atoms, 3,920 k-points, 800 eV cutoff): 60 s on 16 vCPUs (AMD EPYC).", "r²SCAN single point with electric field gradients (8 atoms, 1,800 k-points, 800 eV cutoff): 1.8 min on 4 vCPUs (AMD EPYC).", "r²SCAN single point (8 atoms, 864 k-points): 16 s on 4 vCPUs (AMD EPYC).", "Together these used 24 vCPU-minutes."]}}